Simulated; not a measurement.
{"formula": "CsRb2I3", "space_group": "P-3m1", "property": "effective masses", "method": {"name": "r²SCAN+rVV10 without spin–orbit coupling or phonons, as the bare bands' conductivity masses, averaged over each edge's carriers at 300 K", "program": "The DFT code and BoltzTraP2 26.3.1", "known_error": "In our tests against HSE06 with spin–orbit coupling, r²SCAN's mean masses were 8% off for the electrons of 12 semiconductors and 13% off for the holes of nine, which were mostly too light."}, "notes": ["A carrier's mass is the harmonic mean over directions.", "The distance to the next band is the least at one k-point, among the states within 0.1 eV of the edge.", "Spin–orbit coupling on its heavy atoms can change the masses markedly.", "The remaining notes are on the crystal's structure and ground state.", "The gap of a halide in r²SCAN+rVV10 is typically 25 to 35% too narrow, by our tests.", "With spin–orbit coupling a gap in r²SCAN+rVV10 is usually too narrow, so it needn't be nearer the real one than the gap without."], "structure": {"cell": {"a": 5.24, "c": 12.91}, "sites": [["Cs", "1a", 0, 0, 0], ["Rb", "2d", "1/3", "2/3", 0.3399], ["I", "1b", 0, 0, 0.5], ["I", "2d", "1/3", "2/3", 0.82]], "relaxed_in": "r²SCAN+rVV10", "starting_structure": "a calculated one from the Open Quantum Materials Database"}, "values": {"electron_mass_mₑ": 0.35, "electron_density_of_states_mass_mₑ": 0.34, "effective_density_of_conduction_states_at_300_K_per_cm3": 5.1e+18, "conduction_bottom_at": "Γ", "distance_to_the_next_conduction_band_eV": 1.09, "hole_mass_mₑ": 2.7, "hole_masses_by_direction_mₑ": {"in the ab plane": 2.6, "along c": 3.0}, "hole_density_of_states_mass_mₑ": 4.7, "effective_density_of_valence_states_at_300_K_per_cm3": 2.5e+20, "valence_top_at": "Γ", "distance_to_the_next_valence_band_eV": 0.0}, "ground_state": {"method": "r²SCAN+rVV10", "program": "dft", "energy_above_hull_meV_per_atom": 15, "magnetic_order": "none"}, "run_times": {"this_property": ["r²SCAN+rVV10 single point with band energies, 2 runs (6 atoms, 36 k-points): 8 s (bands at 31 k-points) and 9 s (bands at 28 k-points) on 4 vCPUs (Intel Xeon).", "r²SCAN+rVV10 single point with band energies, 4 runs (6 atoms, 36 k-points): from 8 s (bands at 120 k-points) to 28 s (bands at 320 k-points) on 16 vCPUs (Intel Xeon), summing to 69 s.", "BoltzTraP2, band interpolation and Boltzmann transport (6 atoms, 9 bands, 338 irreducible k-points): 16 s on 4 vCPUs (Intel Xeon).", "Together these used 21 vCPU-minutes."]}}